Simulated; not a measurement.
{"formula": "Tb2MgGe2", "space_group": "P4/mbm", "property": "Seebeck coefficient against doping and temperature", "of": {"carriers": "electrons"}, "method": {"name": "Boltzmann equation at a constant relaxation time, on r²SCAN's bands with spin–orbit coupling", "program": "VASP 6.6.1 and BoltzTraP2 26.3.1", "known_error": "In our tests on six undoped semimetals at 300 K, it had the wrong sign in four, and missed the measured coefficients by 9 to 177 μV/K. In later tests with our DFT code on ScAs and WSi₂, whose bands overlap by over 1 eV, it had the right signs, and missed their small coefficients by up to 7 μV/K. Our only test on a doped crystal whose bands overlap by over 0.1 eV in r²SCAN was Cu₃SbSe₄, which is really a semiconductor, and there it missed measured coefficients by up to 340 μV/K."}, "notes": ["The bands are VASP's, with its own PAW files, since our DFT code can't give spin–orbit coupling with the PAW files that we made to hold 4f in the core. So their gap without the coupling can differ from the ground state's.", "Each mass is that of one parabolic band with as many electrons and the same conductivity or Seebeck coefficient. Those are of the electrons alone, and count the undoped crystal's own among them.", "The values without an axis are for grains of all orientations side by side.", "While one sign of carrier conducts, the coefficient depends on how the relaxation time changes with energy, and not on its length. The second set of values has scattering in proportion to the density of states, which in doped crystals missed measurements by more, nearly always falling short, and sometimes had the wrong sign. Among undoped semimetals it had the measured sign in CoSi, NbP, NbAs, TaAs and ScAs, but on r²SCAN's bands not in Fe₂VAl.", "Doping only moves the Fermi level in the static crystal's bands, which is crude at 10²¹ per cm³. Phonon drag and polarons are left out, and whether the crystal can be so doped or so heated isn't calculated.", "The remaining notes are on the crystal's structure and ground state.", "Tb is calculated as trivalent, with its 4f electrons held in the core, so their moment and levels are left out. Its PAW file is pslibrary's, regenerated with an added f projector that was set by agreement with VASP."], "caution": "Some of these results are doubtful; see the notes after them.", "values": {"net_doping_per_cm3": [1e+18, 1e+19, 1e+20, 1e+21], "seebeck_coefficient_microvolt_per_K": {"300 K": [3, 3, 3, 2], "600 K": [5, 5, 5, 5], "900 K": [6, 6, 6, 7]}, "seebeck_coefficient_with_scattering_by_density_of_states_microvolt_per_K": {"300 K": [7, 7, 7, 5], "600 K": [8, 8, 9, 8], "900 K": [7, 7, 7, 6]}, "seebeck_coefficient_by_axis_microvolt_per_K": {"a": {"300 K": [9, 9, 9, 9], "600 K": [18, 18, 18, 18], "900 K": [26, 26, 26, 24]}, "c": {"300 K": [-4, -4, -4, -4], "600 K": [-9, -9, -9, -7], "900 K": [-14, -14, -13, -10]}}, "conductivity_over_relaxation_time_1e18_per_ohm_m_s": {"300 K": [140, 140, 140, 140], "600 K": [140, 140, 140, 140], "900 K": [140, 140, 140, 140]}, "conductivity_over_relaxation_time_by_axis_1e18_per_ohm_m_s": {"a": {"300 K": [110, 110, 100, 95], "600 K": [110, 110, 110, 96], "900 K": [110, 110, 110, 97]}, "c": {"300 K": [210, 210, 210, 220], "600 K": [210, 210, 210, 220], "900 K": [210, 210, 210, 220]}}, "undoped_seebeck_coefficient_microvolt_per_K": {"300 K": 3, "600 K": 5, "900 K": 6}, "undoped_seebeck_coefficient_with_scattering_by_density_of_states_microvolt_per_K": {"300 K": 7, "600 K": 8, "900 K": 7}, "undoped_seebeck_coefficient_by_axis_microvolt_per_K": {"a": {"300 K": 9, "600 K": 18, "900 K": 26}, "c": {"300 K": -4, "600 K": -9, "900 K": -14}}, "undoped_conductivity_over_relaxation_time_1e18_per_ohm_m_s": {"300 K": 140, "600 K": 140, "900 K": 140}, "undoped_conductivity_over_relaxation_time_by_axis_1e18_per_ohm_m_s": {"a": {"300 K": 110, "600 K": 110, "900 K": 110}, "c": {"300 K": 210, "600 K": 210, "900 K": 210}}, "undoped_carriers_of_each_sign_per_cm3": {"300 K": 1e+21, "600 K": 1.1e+21, "900 K": 1.2e+21}, "fermi_level_above_the_conduction_band_bottom_eV": {"300 K": [0.43, 0.43, 0.43, 0.51], "600 K": [0.42, 0.42, 0.43, 0.51], "900 K": [0.42, 0.42, 0.43, 0.51]}, "conductivity_mass_in_electron_masses": {"300 K": [0.45, 0.45, 0.46, 0.59], "600 K": [0.48, 0.48, 0.49, 0.61], "900 K": [0.53, 0.53, 0.54, 0.65]}, "seebeck_mass_in_electron_masses": {"300 K": [0.65, 0.65, 0.65, 0.67], "600 K": [0.71, 0.71, 0.7, 0.7], "900 K": [0.75, 0.75, 0.75, 0.74]}, "overlap_of_these_bands_eV": 0.86}, "structure": {"cell": {"a": 7.272, "c": 4.245}, "sites": [["Tb", "4g", 0.178, 0.678, 0], ["Mg", "2b", 0, 0, 0.5], ["Ge", "4h", 0.3778, 0.8778, 0.5]], "relaxed_in": "r²SCAN", "starting_structure": "a calculated one from the Materials Project"}, "ground_state": {"method": "r²SCAN", "program": "our DFT code", "energy_above_hull_meV_per_atom": 0, "magnetic_order_without_4f_moments": "none"}, "notes_on_the_results": {"notes": ["The undoped crystal's own electrons and holes change the coefficient by 10 μV/K or more up to 10²¹ per cm³ at 300 K, up to 10²¹ at 600 K and up to 10²¹ at 900 K, and the second set's often at heavier doping and lower temperature too. Those values, of which some even have their sign reversed, hang on the overlap, and on giving electrons and holes the same relaxation time. r²SCAN can close a real gap. In our DFT code and without spin–orbit coupling, HSE06 gives these bands no gap.", "The bands have an overlap of 0.86 eV, against an overlap of 0.78 eV without spin–orbit coupling. A narrow gap or an overlap can change much with the method, and these results with it. The 4f electrons of Tb are held in the core. That leaves out their moments, which would scatter the carriers, and their levels, which may lie in the gap and trap them.", "Within 0.3 eV of their bottom, the conduction bands have minima at a point near k = (0.46, 0, 0) (4 valleys) and at a point near k = (0.38, 0.31, 0) (4 valleys, 0.19 eV higher). Here k is in the reciprocal axes of the conventional cell. Valleys with a barrier of under 15 meV between them count as one.", "BoltzTraP2 interpolated the bands from 638 k-points that symmetry leaves distinct, and misses further points in and around the overlap by about 4 meV.", "If the real crystal has a gap, even HSE06 may leave it too narrow or closed, since the structure was relaxed without one, which can move the bonds that set it.", "The undoped values hang on the overlap, and the coefficient above all on the assumption that electrons and holes have the same relaxation time.", "No doping that was calculated gives the coefficient the carriers' own sign, so they have no power factor."]}, "run_times": {"this_property": ["VASP, r²SCAN single point, 2 runs (10 atoms): 67 s (24 k-points, light settings) and 4.7 min (192 k-points) on 4 vCPUs.", "VASP, r²SCAN single point with band energies (10 atoms, 192 k-points, bands at 78 k-points): 2.5 min on 16 vCPUs (Intel Xeon).", "VASP, r²SCAN+SOC single point with band energies, 4 runs (10 atoms, 216 k-points): from 25 min (bands at 27 k-points) to 83 min (bands at 249 k-points) on 16 vCPUs, summing to 3.8 h.", "BoltzTraP2, band interpolation and Boltzmann transport (10 atoms, 11 bands, 638 irreducible k-points): 11 s on 4 vCPUs (AMD EPYC).", "BoltzTraP2, band interpolation and search for valleys (10 atoms, 11 bands, 638 irreducible k-points): 8 s on 4 vCPUs (AMD EPYC).", "Together these used 61 vCPU-hours."]}}